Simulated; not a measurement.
{"series": "on α-cristobalite SiO₂(101) with 4.9 single silanols per nm²: first W(NtBu)₂(NMe₂)₂ binds at O–H and loses NMe₂ as HNMe₂; and in this step HY replaces the grafted group's NMe₂ with Y, releasing HNMe₂", "what_changes": "the molecule HY", "about": "These values are gathered from the members' own records, and the series may have further members that aren't given here. A pair of members is compared in the methods that have both. The methods disagree on it if two put it in opposite orders, each by more than any stated margin, and it's otherwise too close to tell if one is within that margin. Signs are counted likewise. A percentage is null where the mean size is within the margin. Agreement between methods doesn't show that they're right.", "quantities": [{"quantity": "the barrier from the lowest earlier minimum on the surface to the saddle, in eV", "methods_and_checks": ["Plane-wave PAW DFT on slabs in VASP 6.6.1, with no zero-point terms. A learned potential proposed the structures, r²SCAN+rVV10 converged them, and any other method is a single point on those. This sort of step missed our check against measurements. Against 4 measured apparent activation energies, of silanes with silica's OH and of water with Al–CH₃, with zero-point terms added, r²SCAN+rVV10 was off by 0.27 eV on average (31% of their mean size), and too low in 2. On the same structures the error was 0.26 eV (30%) in HSE06-D3(BJ), 0.28 eV (33%) in rev-vdW-DF2, 0.48 eV (56%) in RPBE. Of 5 differences over 0.3 eV between those cases, r²SCAN+rVV10 had the right sign in 3, and was off by 0.45 eV (55%) on average. One reference was measured in supercritical CO₂, and one is our slope through two measured rates. No barrier of a metal precursor, or on a nitride, was checked. As a rough test of energies, one molecule's ligand exchanges in r²SCAN+rVV10 released this share of a whole cycle's measured heat, which includes the film's condensation: 72% for Al₂O₃. These checks, and any counts of repeated searches, are from calculations in our DFT code, another code. On our DFT code's structures for 81 cases, VASP's barriers and energies differed from that code's by a mean 0.016 eV in r²SCAN+rVV10 (1.4% of their mean size), by 0.009 eV or less in HSE06-D3(BJ) and RPBE (under 1%), and by 0.031 eV in rev-vdW-DF2 (3%). In the 38 quickest of 64 cases that were repeated whole, r²SCAN+rVV10's values differed by a median 0.013 eV (1%). But three of those searches ended with another path or site, and had values up to fourfold, or 1.5 eV, apart. RPBE has no dispersion term, so can put a state that dispersion binds, as it does a large adsorbed molecule, far too high. The methods' agreement is therefore also counted without it."], "members": [{"member": "H₂", "r²SCAN+rVV10": 1.34, "HSE06-D3(BJ)": 1.39, "rev-vdW-DF2": 1.39, "RPBE": 1.7}, {"member": "H₂O₂", "r²SCAN+rVV10": 0.46, "HSE06-D3(BJ)": 0.66, "rev-vdW-DF2": 0.52, "RPBE": 0.92}, {"member": "H₂S", "note": "Its own record lists a doubt.", "r²SCAN+rVV10": 1.03, "HSE06-D3(BJ)": 1.18, "rev-vdW-DF2": 1.04, "RPBE": 1.31}, {"member": "NH₃", "note": "Its own record lists a doubt.", "r²SCAN+rVV10": 0.86, "HSE06-D3(BJ)": 0.98, "rev-vdW-DF2": 0.94, "RPBE": 1.35}, {"member": "N₂H₄", "note": "Its value was withheld."}], "agreement": {"margin": 0.03, "all methods but RPBE": {"on_each_member's_sign": {"agree": 4, "disagree": 0}, "on_each_pair's_order": {"agree": 6, "disagree": 0}}, "all methods": {"on_each_member's_sign": {"agree": 4, "disagree": 0}, "on_each_pair's_order": {"agree": 5, "disagree": 1}}, "HSE06-D3(BJ) against r²SCAN+rVV10": {"on_each_member's_sign": {"agree": 4, "disagree": 0}, "on_each_pair's_order": {"agree": 6, "disagree": 0}, "mean_difference": 0.13, "mean_absolute_difference_as_percent_of_the_mean_size": 14.1, "mean_absolute_difference_in_changes_between_members_as_percent_of_their_mean_size": 17.1}, "rev-vdW-DF2 against r²SCAN+rVV10": {"on_each_member's_sign": {"agree": 4, "disagree": 0}, "on_each_pair's_order": {"agree": 6, "disagree": 0}, "mean_difference": 0.05, "mean_absolute_difference_as_percent_of_the_mean_size": 5.4, "mean_absolute_difference_in_changes_between_members_as_percent_of_their_mean_size": 7.8}, "RPBE against r²SCAN+rVV10": {"on_each_member's_sign": {"agree": 4, "disagree": 0}, "on_each_pair's_order": {"agree": 5, "disagree": 1}, "mean_difference": 0.398, "mean_absolute_difference_as_percent_of_the_mean_size": 43.1, "mean_absolute_difference_in_changes_between_members_as_percent_of_their_mean_size": 26.0}}}, {"quantity": "the largest rise on the whole way from the reactants to the products, any desorption included, in eV", "methods_and_checks": ["Plane-wave PAW DFT on slabs in VASP 6.6.1, with no zero-point terms. A learned potential proposed the structures, r²SCAN+rVV10 converged them, and any other method is a single point on those. This sort of step missed our check against measurements. Against 4 measured apparent activation energies, of silanes with silica's OH and of water with Al–CH₃, with zero-point terms added, r²SCAN+rVV10 was off by 0.27 eV on average (31% of their mean size), and too low in 2. On the same structures the error was 0.26 eV (30%) in HSE06-D3(BJ), 0.28 eV (33%) in rev-vdW-DF2, 0.48 eV (56%) in RPBE. Of 5 differences over 0.3 eV between those cases, r²SCAN+rVV10 had the right sign in 3, and was off by 0.45 eV (55%) on average. One reference was measured in supercritical CO₂, and one is our slope through two measured rates. No barrier of a metal precursor, or on a nitride, was checked. As a rough test of energies, one molecule's ligand exchanges in r²SCAN+rVV10 released this share of a whole cycle's measured heat, which includes the film's condensation: 72% for Al₂O₃. These checks, and any counts of repeated searches, are from calculations in our DFT code, another code. On our DFT code's structures for 81 cases, VASP's barriers and energies differed from that code's by a mean 0.016 eV in r²SCAN+rVV10 (1.4% of their mean size), by 0.009 eV or less in HSE06-D3(BJ) and RPBE (under 1%), and by 0.031 eV in rev-vdW-DF2 (3%). In the 38 quickest of 64 cases that were repeated whole, r²SCAN+rVV10's values differed by a median 0.013 eV (1%). But three of those searches ended with another path or site, and had values up to fourfold, or 1.5 eV, apart. RPBE has no dispersion term, so can put a state that dispersion binds, as it does a large adsorbed molecule, far too high. The methods' agreement is therefore also counted without it."], "members": [{"member": "H₂", "r²SCAN+rVV10": 1.34, "HSE06-D3(BJ)": 1.39, "rev-vdW-DF2": 1.39, "RPBE": 1.7}, {"member": "H₂O₂", "r²SCAN+rVV10": 1.01, "HSE06-D3(BJ)": 0.93, "rev-vdW-DF2": 0.96, "RPBE": 0.92}, {"member": "H₂S", "note": "Its own record lists a doubt.", "r²SCAN+rVV10": 1.03, "HSE06-D3(BJ)": 1.18, "rev-vdW-DF2": 1.04, "RPBE": 1.31}, {"member": "NH₃", "note": "Its own record lists a doubt.", "r²SCAN+rVV10": 1.18, "HSE06-D3(BJ)": 1.15, "rev-vdW-DF2": 1.21, "RPBE": 1.35}, {"member": "N₂H₄", "note": "Its value was withheld."}], "agreement": {"margin": 0.03, "all methods but RPBE": {"on_each_member's_sign": {"agree": 4, "disagree": 0}, "on_each_pair's_order": {"agree": 4, "disagree": 0, "too_close_to_tell": 2}}, "all methods": {"on_each_member's_sign": {"agree": 4, "disagree": 0}, "on_each_pair's_order": {"agree": 4, "disagree": 0, "too_close_to_tell": 2}}, "HSE06-D3(BJ) against r²SCAN+rVV10": {"on_each_member's_sign": {"agree": 4, "disagree": 0}, "on_each_pair's_order": {"agree": 4, "disagree": 0, "too_close_to_tell": 2}, "mean_difference": 0.0225, "mean_absolute_difference_as_percent_of_the_mean_size": 6.8, "mean_absolute_difference_in_changes_between_members_as_percent_of_their_mean_size": 67.5}, "rev-vdW-DF2 against r²SCAN+rVV10": {"on_each_member's_sign": {"agree": 4, "disagree": 0}, "on_each_pair's_order": {"agree": 5, "disagree": 0, "too_close_to_tell": 1}, "mean_difference": 0.01, "mean_absolute_difference_as_percent_of_the_mean_size": 3.1, "mean_absolute_difference_in_changes_between_members_as_percent_of_their_mean_size": 28.1}, "RPBE against r²SCAN+rVV10": {"on_each_member's_sign": {"agree": 4, "disagree": 0}, "on_each_pair's_order": {"agree": 5, "disagree": 0, "too_close_to_tell": 1}, "mean_difference": 0.18, "mean_absolute_difference_as_percent_of_the_mean_size": 19.7, "mean_absolute_difference_in_changes_between_members_as_percent_of_their_mean_size": 128.1}}}, {"quantity": "the saddle's energy from the gas, in eV", "methods_and_checks": ["Plane-wave PAW DFT on slabs in VASP 6.6.1, with no zero-point terms. A learned potential proposed the structures, r²SCAN+rVV10 converged them, and any other method is a single point on those. This sort of step missed our check against measurements. Against 4 measured apparent activation energies, of silanes with silica's OH and of water with Al–CH₃, with zero-point terms added, r²SCAN+rVV10 was off by 0.27 eV on average (31% of their mean size), and too low in 2. On the same structures the error was 0.26 eV (30%) in HSE06-D3(BJ), 0.28 eV (33%) in rev-vdW-DF2, 0.48 eV (56%) in RPBE. Of 5 differences over 0.3 eV between those cases, r²SCAN+rVV10 had the right sign in 3, and was off by 0.45 eV (55%) on average. One reference was measured in supercritical CO₂, and one is our slope through two measured rates. No barrier of a metal precursor, or on a nitride, was checked. As a rough test of energies, one molecule's ligand exchanges in r²SCAN+rVV10 released this share of a whole cycle's measured heat, which includes the film's condensation: 72% for Al₂O₃. These checks, and any counts of repeated searches, are from calculations in our DFT code, another code. On our DFT code's structures for 81 cases, VASP's barriers and energies differed from that code's by a mean 0.016 eV in r²SCAN+rVV10 (1.4% of their mean size), by 0.009 eV or less in HSE06-D3(BJ) and RPBE (under 1%), and by 0.031 eV in rev-vdW-DF2 (3%). In the 38 quickest of 64 cases that were repeated whole, r²SCAN+rVV10's values differed by a median 0.013 eV (1%). But three of those searches ended with another path or site, and had values up to fourfold, or 1.5 eV, apart. RPBE has no dispersion term, so can put a state that dispersion binds, as it does a large adsorbed molecule, far too high. The methods' agreement is therefore also counted without it."], "members": [{"member": "H₂", "r²SCAN+rVV10": 1.26, "HSE06-D3(BJ)": 1.28, "rev-vdW-DF2": 1.3, "RPBE": 1.7}, {"member": "H₂O₂", "r²SCAN+rVV10": -0.34, "HSE06-D3(BJ)": -0.07, "rev-vdW-DF2": -0.21, "RPBE": 0.71}, {"member": "H₂S", "note": "Its own record lists a doubt.", "r²SCAN+rVV10": 0.52, "HSE06-D3(BJ)": 0.63, "rev-vdW-DF2": 0.55, "RPBE": 1.25}, {"member": "NH₃", "note": "Its own record lists a doubt.", "r²SCAN+rVV10": 0.15, "HSE06-D3(BJ)": 0.28, "rev-vdW-DF2": 0.25, "RPBE": 1.0}, {"member": "N₂H₄", "note": "Its value was withheld."}], "agreement": {"margin": 0.03, "all methods but RPBE": {"on_each_member's_sign": {"agree": 4, "disagree": 0}, "on_each_pair's_order": {"agree": 6, "disagree": 0}}, "all methods": {"on_each_member's_sign": {"agree": 3, "disagree": 1}, "on_each_pair's_order": {"agree": 6, "disagree": 0}}, "HSE06-D3(BJ) against r²SCAN+rVV10": {"on_each_member's_sign": {"agree": 4, "disagree": 0}, "on_each_pair's_order": {"agree": 6, "disagree": 0}, "mean_difference": 0.133, "mean_absolute_difference_as_percent_of_the_mean_size": 23.3, "mean_absolute_difference_in_changes_between_members_as_percent_of_their_mean_size": 14.9}, "rev-vdW-DF2 against r²SCAN+rVV10": {"on_each_member's_sign": {"agree": 4, "disagree": 0}, "on_each_pair's_order": {"agree": 6, "disagree": 0}, "mean_difference": 0.075, "mean_absolute_difference_as_percent_of_the_mean_size": 13.2, "mean_absolute_difference_in_changes_between_members_as_percent_of_their_mean_size": 7.0}, "RPBE against r²SCAN+rVV10": {"on_each_member's_sign": {"agree": 3, "disagree": 1}, "on_each_pair's_order": {"agree": 6, "disagree": 0}, "mean_difference": 0.767, "mean_absolute_difference_as_percent_of_the_mean_size": 135.2, "mean_absolute_difference_in_changes_between_members_as_percent_of_their_mean_size": 37.7}}}, {"quantity": "the adsorption energy, in eV", "methods_and_checks": ["Plane-wave PAW DFT on slabs in VASP 6.6.1, with no zero-point terms. A learned potential proposed the structures, r²SCAN+rVV10 converged them, and any other method is a single point on those. This sort of step missed our check against measurements. Against 4 measured apparent activation energies, of silanes with silica's OH and of water with Al–CH₃, with zero-point terms added, r²SCAN+rVV10 was off by 0.27 eV on average (31% of their mean size), and too low in 2. On the same structures the error was 0.26 eV (30%) in HSE06-D3(BJ), 0.28 eV (33%) in rev-vdW-DF2, 0.48 eV (56%) in RPBE. Of 5 differences over 0.3 eV between those cases, r²SCAN+rVV10 had the right sign in 3, and was off by 0.45 eV (55%) on average. One reference was measured in supercritical CO₂, and one is our slope through two measured rates. No barrier of a metal precursor, or on a nitride, was checked. As a rough test of energies, one molecule's ligand exchanges in r²SCAN+rVV10 released this share of a whole cycle's measured heat, which includes the film's condensation: 72% for Al₂O₃. These checks, and any counts of repeated searches, are from calculations in our DFT code, another code. On our DFT code's structures for 81 cases, VASP's barriers and energies differed from that code's by a mean 0.016 eV in r²SCAN+rVV10 (1.4% of their mean size), by 0.009 eV or less in HSE06-D3(BJ) and RPBE (under 1%), and by 0.031 eV in rev-vdW-DF2 (3%). In the 38 quickest of 64 cases that were repeated whole, r²SCAN+rVV10's values differed by a median 0.013 eV (1%). But three of those searches ended with another path or site, and had values up to fourfold, or 1.5 eV, apart. RPBE has no dispersion term, so can put a state that dispersion binds, as it does a large adsorbed molecule, far too high. The methods' agreement is therefore also counted without it."], "members": [{"member": "H₂", "r²SCAN+rVV10": -0.08, "HSE06-D3(BJ)": -0.11, "rev-vdW-DF2": -0.09, "RPBE": 0.0}, {"member": "H₂O₂", "r²SCAN+rVV10": -0.8, "HSE06-D3(BJ)": -0.73, "rev-vdW-DF2": -0.73, "RPBE": -0.2}, {"member": "H₂S", "note": "Its own record lists a doubt.", "r²SCAN+rVV10": -0.51, "HSE06-D3(BJ)": -0.55, "rev-vdW-DF2": -0.49, "RPBE": -0.06}, {"member": "NH₃", "note": "Its own record lists a doubt.", "r²SCAN+rVV10": -0.71, "HSE06-D3(BJ)": -0.7, "rev-vdW-DF2": -0.69, "RPBE": -0.35}, {"member": "N₂H₄", "note": "Its own record lists a doubt.", "r²SCAN+rVV10": -0.84, "HSE06-D3(BJ)": -0.8, "rev-vdW-DF2": -0.77, "RPBE": -0.16}], "agreement": {"margin": 0.03, "all methods but RPBE": {"on_each_member's_sign": {"agree": 5, "disagree": 0}, "on_each_pair's_order": {"agree": 9, "disagree": 0, "too_close_to_tell": 1}}, "all methods": {"on_each_member's_sign": {"agree": 4, "disagree": 0, "too_close_to_tell": 1}, "on_each_pair's_order": {"agree": 7, "disagree": 3}}, "HSE06-D3(BJ) against r²SCAN+rVV10": {"on_each_member's_sign": {"agree": 5, "disagree": 0}, "on_each_pair's_order": {"agree": 9, "disagree": 0, "too_close_to_tell": 1}, "mean_difference": 0.01, "mean_absolute_difference_as_percent_of_the_mean_size": 6.5, "mean_absolute_difference_in_changes_between_members_as_percent_of_their_mean_size": 16.0}, "rev-vdW-DF2 against r²SCAN+rVV10": {"on_each_member's_sign": {"agree": 5, "disagree": 0}, "on_each_pair's_order": {"agree": 10, "disagree": 0}, "mean_difference": 0.034, "mean_absolute_difference_as_percent_of_the_mean_size": 6.5, "mean_absolute_difference_in_changes_between_members_as_percent_of_their_mean_size": 11.6}, "RPBE against r²SCAN+rVV10": {"on_each_member's_sign": {"agree": 4, "disagree": 0, "too_close_to_tell": 1}, "on_each_pair's_order": {"agree": 7, "disagree": 3}, "mean_difference": 0.434, "mean_absolute_difference_as_percent_of_the_mean_size": 73.8, "mean_absolute_difference_in_changes_between_members_as_percent_of_their_mean_size": 79.6}}}, {"quantity": "the reaction energy, in eV", "methods_and_checks": ["Plane-wave PAW DFT on slabs in VASP 6.6.1, with no zero-point terms. A learned potential proposed the structures, r²SCAN+rVV10 converged them, and any other method is a single point on those. This sort of step missed our check against measurements. Against 4 measured apparent activation energies, of silanes with silica's OH and of water with Al–CH₃, with zero-point terms added, r²SCAN+rVV10 was off by 0.27 eV on average (31% of their mean size), and too low in 2. On the same structures the error was 0.26 eV (30%) in HSE06-D3(BJ), 0.28 eV (33%) in rev-vdW-DF2, 0.48 eV (56%) in RPBE. Of 5 differences over 0.3 eV between those cases, r²SCAN+rVV10 had the right sign in 3, and was off by 0.45 eV (55%) on average. One reference was measured in supercritical CO₂, and one is our slope through two measured rates. No barrier of a metal precursor, or on a nitride, was checked. As a rough test of energies, one molecule's ligand exchanges in r²SCAN+rVV10 released this share of a whole cycle's measured heat, which includes the film's condensation: 72% for Al₂O₃. These checks, and any counts of repeated searches, are from calculations in our DFT code, another code. On our DFT code's structures for 81 cases, VASP's barriers and energies differed from that code's by a mean 0.016 eV in r²SCAN+rVV10 (1.4% of their mean size), by 0.009 eV or less in HSE06-D3(BJ) and RPBE (under 1%), and by 0.031 eV in rev-vdW-DF2 (3%). In the 38 quickest of 64 cases that were repeated whole, r²SCAN+rVV10's values differed by a median 0.013 eV (1%). But three of those searches ended with another path or site, and had values up to fourfold, or 1.5 eV, apart. RPBE has no dispersion term, so can put a state that dispersion binds, as it does a large adsorbed molecule, far too high. The methods' agreement is therefore also counted without it."], "members": [{"member": "H₂", "r²SCAN+rVV10": 0.83, "HSE06-D3(BJ)": 0.77, "rev-vdW-DF2": 0.85, "RPBE": 0.4}, {"member": "H₂O₂", "r²SCAN+rVV10": -0.26, "HSE06-D3(BJ)": -0.05, "rev-vdW-DF2": -0.17, "RPBE": -0.29}, {"member": "H₂S", "note": "Its own record lists a doubt.", "r²SCAN+rVV10": -0.06, "HSE06-D3(BJ)": -0.1, "rev-vdW-DF2": -0.02, "RPBE": -0.28}, {"member": "NH₃", "note": "Its own record lists a doubt.", "r²SCAN+rVV10": 0.3, "HSE06-D3(BJ)": 0.3, "rev-vdW-DF2": 0.3, "RPBE": 0.0}, {"member": "N₂H₄", "note": "Its own record lists a doubt.", "r²SCAN+rVV10": -0.13, "HSE06-D3(BJ)": -0.12, "rev-vdW-DF2": -0.14, "RPBE": -0.29}], "agreement": {"margin": 0.03, "all methods but RPBE": {"on_each_member's_sign": {"agree": 4, "disagree": 0, "too_close_to_tell": 1}, "on_each_pair's_order": {"agree": 7, "disagree": 2, "too_close_to_tell": 1}}, "all methods": {"on_each_member's_sign": {"agree": 3, "disagree": 0, "too_close_to_tell": 2}, "on_each_pair's_order": {"agree": 7, "disagree": 2, "too_close_to_tell": 1}}, "HSE06-D3(BJ) against r²SCAN+rVV10": {"on_each_member's_sign": {"agree": 5, "disagree": 0}, "on_each_pair's_order": {"agree": 7, "disagree": 2, "too_close_to_tell": 1}, "mean_difference": 0.024, "mean_absolute_difference_as_percent_of_the_mean_size": 20.3, "mean_absolute_difference_in_changes_between_members_as_percent_of_their_mean_size": 22.6}, "rev-vdW-DF2 against r²SCAN+rVV10": {"on_each_member's_sign": {"agree": 4, "disagree": 0, "too_close_to_tell": 1}, "on_each_pair's_order": {"agree": 9, "disagree": 0, "too_close_to_tell": 1}, "mean_difference": 0.028, "mean_absolute_difference_as_percent_of_the_mean_size": 10.1, "mean_absolute_difference_in_changes_between_members_as_percent_of_their_mean_size": 9.2}, "RPBE against r²SCAN+rVV10": {"on_each_member's_sign": {"agree": 4, "disagree": 0, "too_close_to_tell": 1}, "on_each_pair's_order": {"agree": 7, "disagree": 0, "too_close_to_tell": 3}, "mean_difference": -0.228, "mean_absolute_difference_as_percent_of_the_mean_size": 72.2, "mean_absolute_difference_in_changes_between_members_as_percent_of_their_mean_size": 36.0}}}]}